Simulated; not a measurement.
{"formula": "BaCdSb2", "space_group": "I4/mmm", "property": "surface energy and work function", "of": {"face": "(1 0 5)", "terminations": ["Sb, with Cd at 0.83 Å beneath it as cut", "Cd, with Sb at 0.41 Å beneath it as cut"]}, "method": {"name": "r²SCAN+rVV10 on a slab", "program": "dft", "known_error": "In our r²SCAN tests, work functions were 0.2 eV too low on average and up to 0.7 (37 faces of 16 crystals), and five elements' mean surface energies within 21% of measurement; compounds' are untested."}, "notes": ["The surface stress is rough: in our test on one face of a metal, it went from 0.8 to 1.9 N/m with the mesh and the thickness.", "The cut breaks 10.5 Ba–Sb (3.57 Å), 2.6 Cd–Cd (3.22 Å), 2.6 Cd–Sb (2.93 Å) and 2.6 Sb–Sb (3.22 Å) bonds per nm², for the two new faces together.", "The slab's two sides differ, so its energy and stress are their means, and any pair of numbers is in the order of the terminations.", "The slab is bare and stoichiometric. A learned potential (PET-OMat) chose its cut and starting positions, from which r²SCAN+rVV10 relaxed it, with its middle held. A reconstruction may have been missed, and no other thickness was tried.", "The values leave out spin–orbit coupling.", "The remaining notes are on the crystal's structure and ground state.", "A real form can lie above another if it is made at high pressure or temperature. DFT can also misrank two forms, as r²SCAN puts rutile above anatase, and hcp Co above bcc."], "caution": "Some of these results are doubtful; see the notes after them.", "values": {"mean_surface_energy_J_per_m2": 0.57, "work_function_eV": [3.79, 3.14], "mean_tensile_surface_stress_averaged_over_directions_N_per_m": 0.3, "outer_atoms_move_out_from_slab_middle_A": [{"Sb": -0.21}, {"Cd": -0.16}]}, "structure": {"cell": {"a": 4.553, "c": 24.508}, "sites": [["Ba", "4e", 0, 0, 0.1122], ["Cd", "4d", 0, 0.5, 0.25], ["Sb", "4c", 0, 0.5, 0], ["Sb", "4e", 0, 0, 0.3251]], "relaxed_in": "r²SCAN+rVV10", "starting_structure": "a calculated one from the Materials Project", "slab": {"atoms": 32, "thickness_A": 13.3, "surface_cell": {"a": 4.55, "b": 16.88, "gamma": 97.8}}}, "ground_state": {"method": "r²SCAN+rVV10", "program": "dft", "energy_above_hull_meV_per_atom": 16, "magnetic_order": "none"}, "notes_on_the_results": {"notes": ["Relaxed in a learned potential, the crystal itself gains a little by distorting, which may have lowered this surface energy by up to 0.03 J/m².", "Another cut of this face gives 0.57 J/m².", "The remaining notes are on the crystal's structure and ground state.", "The crystal lies 16 meV per atom above another structure of this formula, one from our own calculations in space group Imm2."]}, "run_times": {"this_property": ["The learned potential PET-OMat, first guess at the structure, which DFT may not use (8 atoms): 7 s on 4 vCPUs (AMD EPYC).", "The learned potential PET-OMat, screening and relaxations of candidate slabs, 3 runs (at most 112 atoms): from 28 s (1 face) to 2.8 min (13 faces) on 16 vCPUs, summing to 4.1 min.", "r²SCAN+rVV10 relaxation in a fixed cell, 5 runs (cell with vacuum): from 44 s (16 atoms, 36 k-points, 5 steps) to 4.7 min (64 atoms, 16 k-points, 7 steps) on 16 vCPUs (AMD EPYC), summing to 12 min.", "r²SCAN+rVV10 single point, 10 runs: from 25 s (8 atoms, 960 k-points) to 2.8 min (64 atoms, 24 k-points, cell with vacuum) on 16 vCPUs (AMD EPYC), summing to 11 min.", "Together these used 7.0 vCPU-hours.", "These runs were for 5 cuts of its faces together."]}}